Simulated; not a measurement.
{"formula": "NbOIBr2", "space_group": "C2", "property": "band gap under pressure", "method": {"name": "r²SCAN+rVV10, from cells of slightly less and more volume with the shape and atoms relaxed, at 0 K", "program": "dft", "known_error": "In our tests of r²SCAN on nine mostly stiff crystals without moments, the gap's dE/d ln V was on average 1.0 eV from the measured one and its dE/dP 7 meV per GPa, though a soft crystal's error per GPa can be many times that."}, "notes": ["Its molecules, chains or layers are only weakly bound to one another, so the modulus, and any slope per GPa, is rough.", "The slopes leave out spin–orbit coupling, which can change them.", "The remaining notes are on the crystal's structure and ground state.", "The gap of a halide in r²SCAN+rVV10 is typically 25 to 35% too narrow, by our tests."], "caution": "Some of these results are doubtful; see the notes after them.", "values": {"gap_slope_with_pressure_meV_per_GPa": 9.4, "gap_slope_with_log_volume_eV": -0.15, "least_direct_gap_slope_with_log_volume_eV": -0.39, "hydrostatic_bulk_modulus_GPa": 16.0}, "structure": {"cell": {"a": 13.586, "b": 3.889, "c": 11.761, "beta": 117.07}, "sites": [["Nb", "4c", 0.1156, 0, 0.1886], ["O", "4c", 0.1063, 0.5385, 0.1769], ["I", "4c", 0.0987, 0.044, 0.4045], ["Br", "4c", 0.1045, 0.0531, 0.9526], ["Br", "4c", 0.1837, 0.5468, 0.7273]], "relaxed_in": "r²SCAN+rVV10", "starting_structure": "a calculated one from the Open Quantum Materials Database"}, "ground_state": {"method": "r²SCAN+rVV10", "program": "dft", "energy_above_hull_meV_per_atom": 0, "band_gap_eV": 1.42, "band_gap_with_spin_orbit_eV": 1.32, "magnetic_order": "none"}, "notes_on_the_results": {"notes": ["With 2% less and more volume (steps of 0.02 in ln V), and the shape and atoms relaxed, the pressure changes by +0.35 and −0.29 GPa, which is a bulk modulus of 16.0 GPa. Each 1% of volume changes a by 0.60%, b by 0.12% and c by 0.36%, and the angles too.", "The r²SCAN+rVV10 gap changes by +4 meV when squeezed and by −2 meV when stretched, so dE/d ln V is −0.15 eV and dE/dP is 9.4 meV per GPa.", "The least direct gap changes by +9 meV when squeezed and by −6 meV when stretched, so its dE/d ln V is −0.39 eV and its dE/dP is 24.0 meV per GPa.", "A slope of under 1 eV in the volume is within the method's error, so even its sign is unsure."]}, "run_times": {"this_property": ["r²SCAN+rVV10 relaxation in a fixed cell, 7 runs (10 atoms, 160 k-points): from 22 s (4 steps) to 43 s (7 steps) on 16 vCPUs (Intel Xeon), summing to 3.7 min.", "r²SCAN+rVV10 single point with band energies, 3 runs (10 atoms, 36 k-points, bands at 39 k-points): 30 s each on 4 vCPUs (Intel Xeon), summing to 90 s.", "Together these used 65 vCPU-minutes."]}}